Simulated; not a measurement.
{"fragment": "P2", "formula": "P2", "face": "tetragonal MoSi₂(112)", "about": "Part of a survey of atoms and small clusters of C, B, Si and P, some with N or O, which a precursor or co-reactant might leave in the thermal atomic layer deposition of MoSi2 on itself. The slab was cut from the crystal at rev-vdW-DF2's lattice (a = 3.215, c = 7.867 Å), and is 8.3 Å thick, with its lowest 57% of atoms held and Si outermost. In rev-vdW-DF2 it had the lowest surface energy of 19 endings of 9 low-index faces that aren't polar, each in its smallest cell, at chemical potentials midway between those of the film's equilibria with its two neighbouring solids. In rev-vdW-DF2's tests of this slab with Cl, CO and an adatom, a finer k-mesh than the energies' moved an energy of adsorption by up to 0.02 eV (1.8%), a wider cell (where the site was the same) by 0.03 eV (2.3%), and more held layers by 0.09 eV (7.4%), where the percentages are of those energies' mean size. Its outer atoms shift off their symmetric places, in patterns that lie within 0.02 eV a cell of one another. The film is taken to be this form of the crystal, though it may grow in another, or be amorphous.", "method": "Plane-wave PAW DFT. rev-vdW-DF2 made the structures and vibrations, from starts that learned potentials proposed, and r²SCAN+rVV10, optB88-vdW and RPBE are single points on those structures. optB88-vdW is close kin to rev-vdW-DF2, so their agreement shows little, and RPBE has no dispersion, so it binds large fragments too weakly. A star marks what is adsorbed. Each fragment is alone in its cell on a clean face, where a film that grows is crowded and rough. Energies are electronic, with no zero-point energy unless they say so. The slab is Mo24Si60, with its lowest 48 atoms held, in a cell of 1.24 nm² by 22.5 Å, with a dipole correction. Its k-mesh is 2×2 shifted for structures and 3×3 for energies, which are extrapolated from a Gaussian smearing of 0.2 eV. Each energy had a search for lower electronic states. rev-vdW-DF2's also tested for a magnet, and the other methods have spin only where it found one. Free molecules and solids were relaxed in rev-vdW-DF2 too, in cells and meshes of their own, and each method has one cutoff for them and the slab. Atoms count as bonded within 1.22 times the sum of their covalent radii plus 0.1 Å, and hollows of different stacking aren't told apart. Wavenumbers are with the slab held still, so by the reduced mass the stretch of a bond to one of its atoms is too low, by up to about half where that atom is much the lighter.", "search": "The learned potential PET-MAD relaxed 40 starts, which were made by docking it at random sites. It then tried 16 changes to the lowest. Another learned potential relaxed 48 more starts. DFT relaxed 3 of the proposed structures.", "known_errors": ["Against 9 binding energies of H, O and small molecules on Ru, Rh and Ir, derived from measurements, the mean absolute error was 0.33 eV (29% of the mean size) in rev-vdW-DF2, 0.49 (43%) in r²SCAN+rVV10, 0.33 (29%) in optB88-vdW and 0.29 (25%) in RPBE. In rev-vdW-DF2, all of them were too strong. RPBE's error is mostly that of NH₃ and two alkanes, which it binds too weakly or not at all. In rev-vdW-DF2, 7 differences between them of over 0.2 eV (0.61 on average) were 25% off, and 100% had the right sign. So rev-vdW-DF2 missed our pass mark (0.2 eV and 25%, with differences under 50% off and 85% right in sign). Trends between faces are barely tested. No measured case had a halogen, a precursor or a large ligand, or was on Mo or a compound.", "No measured case had B, Si, P, a bare cluster or a C–C scission, and the error in an energy of formation grows with each atom.", "A random 75 early fragments were searched again, about three times as hard and from another seed. In rev-vdW-DF2 that found a state over 0.1 eV lower (3% of a mean formation energy) in 6 of them, by at most 0.8 eV. The larger ones among them had had about 50 to 65 starts on PET-MAD, where later ones have 112."], "first_starts_that_became_something_else_on_PET-MAD": {"2 P*": 4}, "formation_energy_eV": {"reaction": "2 PH3(g) → P2* + 3 H2(g)", "rev-vdW-DF2": -2.03, "r²SCAN+rVV10": -2.06, "optB88-vdW": -1.93, "RPBE": -1.35, "range": "0.71 eV, 39% of their mean size (0.13 eV without RPBE)", "signs": "agree"}, "formation_energy_per_atom_eV": {"rev-vdW-DF2": -1.02, "r²SCAN+rVV10": -1.03, "optB88-vdW": -0.96, "RPBE": -0.67}, "in_rev-vdW-DF2": {"bonded": "P to 1 Mo and 1 Si; P to 1 Mo and 2 Si", "bonds_to_the_slab_Å": {"P1–Si(s)": [2.23], "P1–Mo(s)": [2.6], "P2–Si(s)": [2.3, 2.31], "P2–Mo(s)": [2.71]}, "own_bonds_Å": {"P1–P2": 2.23}, "bader_charge_e": -1.3, "bader_charges_e": {"P1": -0.54, "P2": -0.76}, "work_function_eV": {"clean": 4.58, "with_it": 4.63}, "d_band_centre_of_the_bonded_atoms_when_clean_eV": -0.28, "largest_move_of_a_slab_atom_Å": 0.64, "wavenumbers_cm-1": "137 195 261 283 324 386", "poses_and_their_eV_above_it_on_the_structures_mesh": [["P to 1 Mo and 1 Si; P to 1 Mo and 2 Si", 0.0], ["P to 1 Mo and 2 Si; P to 1 Mo and 1 Si", 0.0], ["P to 2 Si; P to 1 Mo and 1 Si", 0.75]], "structure_Å": "P1 0.00 0.00 1.29; P2 0.09 2.23 1.25; Mo(s) 0.12 0.93 -1.14; Si(s) -1.82 -0.34 0.04; Si(s) -0.85 3.49 -0.44; Si(s) 2.10 2.37 0.11"}, "doubts": ["Some of these results are doubtful; see the notes after them."], "notes_on_the_results": {"doubts": ["It moves distant atoms of the slab by up to 0.49 Å, so its energy may include a change of the face itself."]}, "run_times": ["a search for a fragment's poses with the learned potential PET-MAD (86 atoms): 175 s on 16 vCPUs (AMD EPYC).", "relaxations with a learned potential, and not DFT (86 atoms): 6 s on one shared H100.", "rev-vdW-DF2 relaxation of a slab, 4 runs (84 to 86 atoms): 23 to 251 s each on 16 vCPUs (AMD EPYC, Intel Xeon).", "rev-vdW-DF2 single point on a slab, with a search for lower electronic states, 3 runs (84 to 86 atoms): 14 to 194 s each on 16 vCPUs (AMD EPYC).", "r²SCAN+rVV10 single point on a slab, with a search for lower electronic states, 2 runs (84 to 86 atoms): 67 to 90 s each on 16 vCPUs (AMD EPYC).", "optB88-vdW single point on a slab, with a search for lower electronic states, 2 runs (84 to 86 atoms): 26 to 36 s each on 16 vCPUs (AMD EPYC).", "RPBE single point on a slab, with a search for lower electronic states, 2 runs (84 to 86 atoms): 15 to 28 s each on 16 vCPUs (AMD EPYC).", "rev-vdW-DF2 force constants of an adsorbate by finite differences in the DFT code (86 atoms): 120 s on 16 vCPUs (AMD EPYC)."]}